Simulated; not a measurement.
{"formula": "NbRh4Pt4", "space_group": "I4/mmm", "property": "electric field gradients and quadrupole couplings", "method": {"name": "r²SCAN", "program": "dft", "known_error": "These runs use's own PAW data, which differ from the ground state's."}, "notes": ["The gradients are for atoms at rest. Vzz is the tensor's principal value of largest size. A coupling is the size of eQVzz/h, for the isotope's tabulated quadrupole moment Q (Stone, IAEA, INDC(NDS)-0833, 2021).", "Spin–orbit coupling is left out, which can move the gradients at and beside Pt. In our tests it moved some heavy elements' by next to nothing, and Bi's in Bi₂Se₃ by over half.", "We haven't compared a gradient at Pt with measurement, so the known error doesn't cover it."], "caution": "Some of these results are doubtful; see the notes after them.", "structure": {"cell": {"a": 8.225, "c": 3.918}, "sites": [["Nb", "2a", 0, 0, 0], ["Rh", "8i", 0.3332, 0, 0], ["Pt", "8h", 0.3349, 0.3349, 0]], "relaxed_in": "r²SCAN", "starting_structure": "a guess, made by putting other elements into another crystal's structure, and relaxing or resizing it with learned potentials"}, "values": {"sites": {"Nb": {"Vzz_1e21_V_per_m2": -1.53, "asymmetry": 0.0, "isotope": "93Nb", "quadrupole_coupling_size_MHz": 11.8, "highest_NQR_line_MHz": 1.97}, "Rh": {"Vzz_1e21_V_per_m2": -1.85, "asymmetry": 0.23}, "Pt": {"Vzz_1e21_V_per_m2": -2.96, "asymmetry": 0.06, "Vzz_axis": "at right angles to c"}}}, "ground_state": {"method": "r²SCAN", "program": "dft", "energy_above_hull_meV_per_atom": 0, "magnetic_order": "none"}, "notes_on_the_results": {"notes": ["Among the atoms of Pt, Vzz lies along 2 different directions.", "By Löwdin's projections in the DFT code, Pt's d orbitals hold 8.87 electrons, and dxy + dx²−y² − (dxz + dyz)/2 − dz² is +0.03, with z along the axis of Vzz. These counts move charge from anions to cations, so they compare only between sites with like neighbours, and to about 0.03 electron. A positive imbalance makes Vzz more positive, but uneven p orbitals, which aren't counted, often outweigh it.", "The gradient at Pt is what is left of large parts that cancel.", "At Nb and Rh, a coarser mesh of k-points may change the gradient by up to a quarter, or by 0.04 × 10²¹ V/m² where it is small."]}, "run_times": {"this_property": ["r²SCAN single point with electric field gradients (9 atoms, 3,000 k-points): 46 s on 4 vCPUs (Intel Xeon).", "r²SCAN single point with electric field gradients on a coarser k-mesh as a check (9 atoms, 1,536 k-points): 49 s on 4 vCPUs (Intel Xeon).", "r²SCAN single point (9 atoms, 648 k-points): 36 s on 4 vCPUs (Intel Xeon).", "Together these used 8.7 vCPU-minutes."]}}